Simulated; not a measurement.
{"formula": "La2AgP2O", "space_group": "C2/m", "property": "point defect", "of": {"defect": "P vacancy", "site": ["P", "4i", 0.454, 0, 0.55]}, "method": {"name": "HSE06 supercell at one k-point, with the atoms held where r²SCAN left them after a search in PBEsol, and corrected for its size", "program": "VASP 6.6.1, with our DFT code for the band gap and the permittivities, and pydefect 0.10.1 for the correction"}, "notes": ["Only the nearest neighbours are listed, so longer bonds may be left out.", "A shallow level's depth isn't the hybrid's own, since the model takes its mass and permittivity from the study in r²SCAN.", "The remaining notes are on the crystal's structure and ground state.", "r²SCAN puts Cu's and Ag's filled d levels too high, so such a compound's gap is typically 0.6 to 1.1 eV too narrow, and can close."], "caution": "Some of these results are doubtful; see the notes after them.", "values": {"host_band_gap_eV": 0.58, "stable_charges": [1, 0], "transition_levels": [{"charges": "+1/0", "above_valence_band_eV": 0.58, "below_conduction_band_eV": 0.0, "kind": "shallow donor"}]}, "structure": {"cell": {"a": 15.312, "b": 4.34, "c": 10.157, "beta": 131.01}, "sites": [["La", "4i", 0.1339, 0, 0.3119], ["La", "4i", 0.1726, 0, 0.7307], ["Ag", "4i", 0.4109, 0, 0.1223], ["P", "4i", 0.1517, 0, 0.0312], ["P", "4i", 0.454, 0, 0.55], ["O", "4i", 0.278, 0, 0.6286]], "relaxed_in": "r²SCAN", "starting_structure": "a calculated one, made by putting other elements into a structure from the Materials Project or the Crystallography Open Database and relaxing it with the learned potential PET-OMat"}, "ground_state": {"method": "r²SCAN", "program": "our DFT code", "energy_above_hull_meV_per_atom": 6, "magnetic_order": "none"}, "notes_on_the_results": {"notes": ["Charges from +3 to −1 were calculated, in a supercell of 48 atoms whose images lie 10.0 Å apart. There, at one mean-value k-point, away from Γ, VASP relaxed 14 defect structures with PBEsol, and then, with r²SCAN, the best at each charge that the defect held. A relaxation stops, often at its first step in the second functional, once it is predicted to gain under 4 meV more in the first or 8 meV in the second, and that gain is counted. One that runs out of steps may have up to 50 meV left. The size correction (after Kumagai and Oba) uses a static permittivity of 23 to 30 by axis, from our DFT code's perturbation theory with r²SCAN. That functional gives this crystal a direct gap of only 0.41 eV, so the permittivity is a rough one, from a coarse k-mesh that avoids the points of high symmetry. Of two sites it is on the one that is lowest at a charge of +1, by 0.66 eV in PBEsol. Its other charges were started only there, and on another site its levels may differ.", "VASP then ran HSE06 on two of the defect's structures and on the perfect cell, with the atoms held. Those are the states that were stable in r²SCAN or might become so, and the hybrid hasn't tested any other charge. The valence-band top is the perfect cell's highest level, moved by r²SCAN's step from its k-point to the true top, and the gap of 0.6 eV is HSE06's by our DFT code.", "As the Fermi level rises through the gap, the defect's charge goes from +1 to 0. (+1/0) is shallow: no deeper state of its electron was found, and a hydrogen-like model with a calculated band mass of 0.41 free-electron masses binds it by under 0.01 eV. No negative state was found to be stable in the gap.", "Counting from the valence-band top, the study from r²SCAN's energies, in the same gap, has (+1/0) shallow, under 0.01 eV from the conduction-band bottom by a hydrogen-like model.", "At a charge of +1, one P atom nearby moves 1.1 Å, to lie between two empty sites, and then has 2 Ag at 2.79 to 2.85 Å and 4 La at 3.06 to 3.09 Å.", "In HSE06 some of the charge is in a band at a charge of 0, so that state is left out.", "Much of the conduction-band bottom lies on La, whose 4f levels r²SCAN misplaces, so the defect's levels are less sure than usual.", "These further numbers aren't settled. A state at a charge of 0 isn't counted, since some of the charge is in a band. If it is counted, then by HSE06's own states, at +1 and 0, (+1/0) lies 0.18 eV inside the conduction band. The energy of so spread an electron depends on the cell. At its one k-point, the perfect crystal's lowest empty level lies 0.50 eV above the conduction-band bottom, and the electron gains up to 0.13 eV by exchange with itself."], "on_the_method": {"known_error": "This sort of defect wasn't checked systematically, but donors' levels deeper than 0.1 eV were 0.3 eV from measured ones on average, and anion vacancies' 0.5 eV."}}, "run_times": {"this_property": ["Our DFT code, r²SCAN single point (12 atoms, 40 k-points): 7 s on 4 vCPUs (Intel Xeon).", "Our DFT code, HSE06 single point with band energies (12 atoms, 72 k-points, bands at 3 k-points): 4.6 min on 16 vCPUs (Intel Xeon).", "Our DFT code, HSE06 single point (12 atoms, 72 k-points): 2.4 min on 16 vCPUs (Intel Xeon).", "Our DFT code, r²SCAN single point with band energies (12 atoms, 81 k-points, bands at 4 k-points): 13 s on 4 vCPUs (Intel Xeon).", "Our DFT code, r²SCAN DFPT permittivity and Born charges with their ground state (12 atoms, 45 k-points): 2.1 min on 16 vCPUs (Intel Xeon).", "Our DFT code, r²SCAN DFPT Γ-point phonons with their ground state (12 atoms, 45 k-points): 9.3 min on 16 vCPUs (Intel Xeon).", "pydefect, finite-size charge corrections, 14 runs: 1 to 3 s each on 4 vCPUs (AMD EPYC), summing to 32 s.", "Its runs, timed or not, include those on the perfect crystal, and the semilocal search for the defect's structures."]}}